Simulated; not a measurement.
{"formula": "MoRh2Cu", "space_group": "I4/mmm", "property": "plasma frequency and Fermi velocity", "method": {"name": "r²SCAN", "program": "The DFT code and BoltzTraP2 26.3.1", "known_error": "In our tests on 28 metals, its plasma frequencies missed the measured ones by 13% in the median and were mostly too high, most of all in the magnets Fe and FeSn, at 1.7 and 2.6 times the measured."}, "notes": ["BoltzTraP2 interpolated the bands from 330 irreducible k-points. The sums over the Fermi surface are at 300 K, without spin–orbit coupling. The plasma frequency is Drude's, unscreened. All electrons are taken to have one mean free path λ, which isn't calculated. Correlations that make electrons heavier are left out."], "values": {"plasma_frequency_eV": 5.35, "rms_fermi_velocity_1e5_m_per_s": 5.39, "resistivity_times_mean_free_path_1e-16_ohm_m2": 9.81, "lowest_plasma_frequency_eV": 5.14, "highest_plasma_frequency_eV": 5.75, "resistivity_times_mean_free_path_along_best_axis_1e-16_ohm_m2": 7.75, "resistivity_times_mean_free_path_along_worst_axis_1e-16_ohm_m2": 11.3}, "structure": {"cell": {"a": 3.867, "c": 7.277}, "sites": [["Mo", "2a", 0, 0, 0], ["Rh", "4d", 0, 0.5, 0.25], ["Cu", "2b", 0, 0, 0.5]], "relaxed_in": "r²SCAN", "starting_structure": "a calculated one from the Alexandria database"}, "ground_state": {"method": "r²SCAN", "program": "dft", "energy_above_hull_meV_per_atom": 54, "magnetic_order": "none"}, "notes_on_the_results": {"notes": ["The plasma frequency is 5.14 eV in the ab plane and 5.75 along c, with a root mean square of 5.35. On their own k-mesh, these sums have 0.51 states per eV and atom at the Fermi level.", "The resistivity times λ is 11.3 × 10⁻¹⁶ Ω m² in the ab plane and 7.75 along c, with a harmonic mean of 9.81."]}, "run_times": {"this_property": ["r²SCAN single point with band energies, 3 runs (4 atoms, 800 k-points): from 6 s (bands at 320 k-points) to 7 s (bands at 330 k-points) on 4 vCPUs (AMD EPYC), summing to 20 s.", "BoltzTraP2, band interpolation and Boltzmann transport, 2 runs (4 atoms, 5 bands): 8 s (163 irreducible k-points) and 9 s (330 irreducible k-points) on 4 vCPUs (Intel Xeon).", "Together these used 2.5 vCPU-minutes."]}}